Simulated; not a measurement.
{"series": "Monolayers with CF on the site of an anion", "what_changes": "the host", "about": "These values are gathered from the members' own records, and the series may have further members that aren't given here. A pair of members is compared in the methods that have both. The methods disagree on it if two put it in opposite orders, each by more than any stated margin, and it's otherwise too close to tell if one is within that margin. Signs are counted likewise. A percentage is null where the mean size is within the margin. Agreement between methods doesn't show that they're right.", "quantities": [{"quantity": "the neutral defect's formation energy, with every element from its own phase, in eV", "methods_and_checks": ["Plane-wave DFT, of single defects or pairs in free-standing monolayers, in cells of 72 to 252 sites at Γ, with no spin–orbit coupling. Each charge's lowest shape and spin was searched for, and charged cells are corrected to a lone defect. HSE06, r²SCAN+rVV10 and rev-vdW-DF2 are relaxed on their own lattices. The screened hybrid, whose exact exchange follows the sheet's screening, is a single point on HSE06's structure. X_Y is X on a site of Y, v a vacancy, ad an adatom and i an interstitial. The levels missed their lab check, by about 15% of the gap against 12 that were measured on substrates, and ordered those no better than chance. HSE06's type of doping was right in 24 of 26 cases. No formation energy was checked against a measurement."], "members": [{"member": "CF_S in MoS₂", "HSE06": 0.98, "r²SCAN+rVV10": 0.73, "rev-vdW-DF2": 0.72}, {"member": "CF_S in WS₂", "HSE06": 0.91, "r²SCAN+rVV10": 0.62, "rev-vdW-DF2": 0.6}, {"member": "CF_Se in WSe₂", "HSE06": 0.45, "r²SCAN+rVV10": 0.1, "rev-vdW-DF2": 0.02}, {"member": "CF_Se in MoSe₂", "HSE06": 0.65, "r²SCAN+rVV10": 0.35, "rev-vdW-DF2": 0.27}, {"member": "CF_Te in MoTe₂", "HSE06": 0.15, "r²SCAN+rVV10": -0.18, "rev-vdW-DF2": -0.23}, {"member": "CF_N in h-BN", "HSE06": 1.62, "r²SCAN+rVV10": 1.7, "rev-vdW-DF2": 1.59}], "agreement": {"margin": 0.1, "all methods": {"on_each_member's_sign": {"agree": 4, "disagree": 1, "too_close_to_tell": 1}, "on_each_pair's_order": {"agree": 14, "disagree": 0, "too_close_to_tell": 1}}, "r²SCAN+rVV10 against HSE06": {"on_each_member's_sign": {"agree": 4, "disagree": 1, "too_close_to_tell": 1}, "on_each_pair's_order": {"agree": 14, "disagree": 0, "too_close_to_tell": 1}, "mean_difference": -0.24, "mean_absolute_difference_as_percent_of_the_mean_size": 33.6, "mean_absolute_difference_in_changes_between_members_as_percent_of_their_mean_size": 26.1}, "rev-vdW-DF2 against HSE06": {"on_each_member's_sign": {"agree": 4, "disagree": 1, "too_close_to_tell": 1}, "on_each_pair's_order": {"agree": 14, "disagree": 0, "too_close_to_tell": 1}, "mean_difference": -0.298, "mean_absolute_difference_as_percent_of_the_mean_size": 37.6, "mean_absolute_difference_in_changes_between_members_as_percent_of_their_mean_size": 26.4}}}, {"quantity": "the (+1/0) level, in eV above the middle of each method's own gap", "methods_and_checks": ["Plane-wave DFT, of single defects or pairs in free-standing monolayers, in cells of 72 to 252 sites at Γ, with no spin–orbit coupling. Each charge's lowest shape and spin was searched for, and charged cells are corrected to a lone defect. HSE06, r²SCAN+rVV10 and rev-vdW-DF2 are relaxed on their own lattices. The screened hybrid, whose exact exchange follows the sheet's screening, is a single point on HSE06's structure. X_Y is X on a site of Y, v a vacancy, ad an adatom and i an interstitial. The levels missed their lab check, by about 15% of the gap against 12 that were measured on substrates, and ordered those no better than chance. HSE06's type of doping was right in 24 of 26 cases. No formation energy was checked against a measurement."], "members": [{"member": "CF_S in MoS₂", "note": "HSE06's gap is 2.22 eV.", "HSE06": -1.34, "screened hybrid": -1.29, "r²SCAN+rVV10": -1.2, "rev-vdW-DF2": -1.13}, {"member": "CF_S in WS₂", "note": "HSE06's gap is 2.36 eV. The defect overlaps its images, so this value depends on the cell's size. In r²SCAN+rVV10 it moves by -0.16 eV from Γ to the zone's boundary.", "HSE06": -1.41, "screened hybrid": -1.37, "r²SCAN+rVV10": -1.25, "rev-vdW-DF2": -1.2}, {"member": "CF_Se in WSe₂", "note": "HSE06's gap is 2.08 eV. The defect overlaps its images, so this value depends on the cell's size. In r²SCAN+rVV10 it moves by -0.18 eV from Γ to the zone's boundary.", "HSE06": -1.26, "screened hybrid": -1.21, "r²SCAN+rVV10": -1.11}, {"member": "CF_Se in MoSe₂", "note": "HSE06's gap is 1.98 eV. The defect overlaps its images, so this value depends on the cell's size. In r²SCAN+rVV10 it moves by -0.13 eV from Γ to the zone's boundary.", "HSE06": -1.21, "screened hybrid": -1.15, "r²SCAN+rVV10": -1.05, "rev-vdW-DF2": -1.0}, {"member": "CF_Te in MoTe₂", "note": "HSE06's gap is 1.57 eV.", "HSE06": -0.9, "screened hybrid": -0.85, "r²SCAN+rVV10": -0.81, "rev-vdW-DF2": -0.76}, {"member": "CF_N in h-BN", "note": "No such level was found in or near the gap."}], "agreement": {"margin": 0.1, "all methods": {"on_each_member's_sign": {"agree": 5, "disagree": 0}, "on_each_pair's_order": {"agree": 7, "disagree": 0, "too_close_to_tell": 3}}, "screened hybrid against HSE06": {"on_each_member's_sign": {"agree": 5, "disagree": 0}, "on_each_pair's_order": {"agree": 7, "disagree": 0, "too_close_to_tell": 3}, "mean_difference": 0.05, "mean_absolute_difference_as_percent_of_the_mean_size": 4.1, "mean_absolute_difference_in_changes_between_members_as_percent_of_their_mean_size": 3.5}, "r²SCAN+rVV10 against HSE06": {"on_each_member's_sign": {"agree": 5, "disagree": 0}, "on_each_pair's_order": {"agree": 7, "disagree": 0, "too_close_to_tell": 3}, "mean_difference": 0.14, "mean_absolute_difference_as_percent_of_the_mean_size": 11.4, "mean_absolute_difference_in_changes_between_members_as_percent_of_their_mean_size": 13.9}, "rev-vdW-DF2 against HSE06": {"on_each_member's_sign": {"agree": 4, "disagree": 0}, "on_each_pair's_order": {"agree": 5, "disagree": 0, "too_close_to_tell": 1}, "mean_difference": 0.193, "mean_absolute_difference_as_percent_of_the_mean_size": 15.8, "mean_absolute_difference_in_changes_between_members_as_percent_of_their_mean_size": 12.7}}}, {"quantity": "the (0/-1) level, in eV above the middle of each method's own gap", "methods_and_checks": ["Plane-wave DFT, of single defects or pairs in free-standing monolayers, in cells of 72 to 252 sites at Γ, with no spin–orbit coupling. Each charge's lowest shape and spin was searched for, and charged cells are corrected to a lone defect. HSE06, r²SCAN+rVV10 and rev-vdW-DF2 are relaxed on their own lattices. The screened hybrid, whose exact exchange follows the sheet's screening, is a single point on HSE06's structure. X_Y is X on a site of Y, v a vacancy, ad an adatom and i an interstitial. The levels missed their lab check, by about 15% of the gap against 12 that were measured on substrates, and ordered those no better than chance. HSE06's type of doping was right in 24 of 26 cases. No formation energy was checked against a measurement."], "members": [{"member": "CF_S in MoS₂", "note": "HSE06's gap is 2.22 eV.", "HSE06": -0.42, "screened hybrid": -0.37, "r²SCAN+rVV10": -0.34, "rev-vdW-DF2": -0.33}, {"member": "CF_S in WS₂", "note": "HSE06's gap is 2.36 eV. In r²SCAN+rVV10 with spin–orbit coupling a carrier spreads over the cell, unlike in HSE06.", "HSE06": -0.52, "screened hybrid": -0.47, "r²SCAN+rVV10": -0.41, "rev-vdW-DF2": -0.39}, {"member": "CF_Se in WSe₂", "note": "HSE06's gap is 2.08 eV. In r²SCAN+rVV10 with spin–orbit coupling a carrier spreads over the cell, unlike in HSE06.", "HSE06": -0.49, "screened hybrid": -0.44, "r²SCAN+rVV10": -0.38, "rev-vdW-DF2": -0.35}, {"member": "CF_Se in MoSe₂", "note": "HSE06's gap is 1.98 eV.", "HSE06": -0.41, "screened hybrid": -0.36, "r²SCAN+rVV10": -0.32, "rev-vdW-DF2": -0.31}, {"member": "CF_Te in MoTe₂", "note": "HSE06's gap is 1.57 eV.", "HSE06": -0.29, "screened hybrid": -0.24, "r²SCAN+rVV10": -0.22, "rev-vdW-DF2": -0.21}, {"member": "CF_N in h-BN", "note": "HSE06's gap is 5.67 eV. In HSE06 at the charge -1 the group has parted, so this level includes breaking its bond.", "HSE06": 0.85, "screened hybrid": 0.93, "r²SCAN+rVV10": 0.39, "rev-vdW-DF2": 0.7}], "agreement": {"margin": 0.1, "all methods": {"on_each_member's_sign": {"agree": 6, "disagree": 0}, "on_each_pair's_order": {"agree": 8, "disagree": 0, "too_close_to_tell": 7}}, "screened hybrid against HSE06": {"on_each_member's_sign": {"agree": 6, "disagree": 0}, "on_each_pair's_order": {"agree": 10, "disagree": 0, "too_close_to_tell": 5}, "mean_difference": 0.055, "mean_absolute_difference_as_percent_of_the_mean_size": 11.1, "mean_absolute_difference_in_changes_between_members_as_percent_of_their_mean_size": 2.0}, "r²SCAN+rVV10 against HSE06": {"on_each_member's_sign": {"agree": 6, "disagree": 0}, "on_each_pair's_order": {"agree": 8, "disagree": 0, "too_close_to_tell": 7}, "mean_difference": 0.0, "mean_absolute_difference_as_percent_of_the_mean_size": 30.9, "mean_absolute_difference_in_changes_between_members_as_percent_of_their_mean_size": 39.9}, "rev-vdW-DF2 against HSE06": {"on_each_member's_sign": {"agree": 6, "disagree": 0}, "on_each_pair's_order": {"agree": 8, "disagree": 0, "too_close_to_tell": 7}, "mean_difference": 0.065, "mean_absolute_difference_as_percent_of_the_mean_size": 23.2, "mean_absolute_difference_in_changes_between_members_as_percent_of_their_mean_size": 21.6}}}]}